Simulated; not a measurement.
{"formula": "SrMgGe", "space_group": "Pnma", "property": "Raman spectrum", "method": {"name": "harmonic modes at Γ, from force constants, Born charges and Raman tensors by perturbation theory in r²SCAN, with Placzek's formula for a powder's areas at 532 nm and 300 K, off resonance", "program": "The DFT code, with our own scripts for the modes, their symmetries and their areas", "known_error": "In our tests on 40 insulators, half of 110 measured Raman lines were met within 1.4%, and nine in ten within 7%."}, "notes": ["Strongest means of largest area. Widths aren't calculated, and a narrow line may stand taller.", "Only a few kinds of bond are examined in naming a mode's motion, so it may also stretch others.", "The remaining notes are on the crystal's structure and ground state.", "A real form can lie above another if it is made at high pressure or temperature. DFT can also misrank two forms, as r²SCAN puts rutile above anatase, and hcp Co above bcc."], "caution": "Some of these results are doubtful; see the notes after them.", "values": {"lines_allowed_by_symmetry": 18, "strongest_line_cm-1": null, "strongest_line_percent_of_area": null, "strongest_line_efficiency_1e-9_per_cm_per_sr": null, "total_efficiency_1e-9_per_cm_per_sr": null, "lines": [{"frequency_cm-1": 81, "symmetry": "Ag", "area_percent_of_strongest": null, "kinetic_energy_and_motion": "Sr 58%, Ge 39%"}, {"frequency_cm-1": 92, "symmetry": "Ag", "area_percent_of_strongest": null, "kinetic_energy_and_motion": "Sr 70%, Ge 27%"}, {"frequency_cm-1": 97, "symmetry": "B1g", "area_percent_of_strongest": null, "kinetic_energy_and_motion": "Sr 91%"}, {"frequency_cm-1": 99, "symmetry": "B2g", "area_percent_of_strongest": null, "kinetic_energy_and_motion": "Sr 73%, Ge 18%"}, {"frequency_cm-1": 105, "symmetry": "B3g", "area_percent_of_strongest": null, "kinetic_energy_and_motion": "Sr 94%"}, {"frequency_cm-1": 114, "symmetry": "B3g", "area_percent_of_strongest": null, "kinetic_energy_and_motion": "Ge 86%"}, {"frequency_cm-1": 121, "symmetry": "B1g", "area_percent_of_strongest": null, "kinetic_energy_and_motion": "Ge 87%"}, {"frequency_cm-1": 123, "symmetry": "B2g", "area_percent_of_strongest": null, "kinetic_energy_and_motion": "Sr 82%, Ge 17%"}, {"frequency_cm-1": 125, "symmetry": "Ag", "area_percent_of_strongest": null, "kinetic_energy_and_motion": "Sr 52%, Ge 36%"}, {"frequency_cm-1": 129, "symmetry": "Ag", "area_percent_of_strongest": null, "kinetic_energy_and_motion": "Ge 89%"}, {"frequency_cm-1": 138, "symmetry": "B2g", "area_percent_of_strongest": null, "kinetic_energy_and_motion": "Ge 86%"}, {"frequency_cm-1": 149, "symmetry": "B2g", "area_percent_of_strongest": null, "kinetic_energy_and_motion": "Ge 78%, Sr 22%"}, {"frequency_cm-1": 206, "symmetry": "Ag", "area_percent_of_strongest": null, "kinetic_energy_and_motion": "Mg 89%; stretches Mg–Ge"}, {"frequency_cm-1": 207, "symmetry": "B2g", "area_percent_of_strongest": null, "kinetic_energy_and_motion": "Mg 96%; stretches Mg–Ge"}, {"frequency_cm-1": 226, "symmetry": "Ag", "area_percent_of_strongest": null, "kinetic_energy_and_motion": "Mg 91%; stretches Mg–Ge"}, {"frequency_cm-1": 238, "symmetry": "B2g", "area_percent_of_strongest": null, "kinetic_energy_and_motion": "Mg 89%; stretches Mg–Ge"}, {"frequency_cm-1": 238, "symmetry": "B1g", "area_percent_of_strongest": null, "kinetic_energy_and_motion": "Mg 88%; stretches Mg–Ge"}, {"frequency_cm-1": 245, "symmetry": "B3g", "area_percent_of_strongest": null, "kinetic_energy_and_motion": "Mg 90%; stretches Mg–Ge"}], "optical_modes_by_where_symmetry_allows_them": {"Raman": "6Ag + 3B1g + 6B2g + 3B3g", "infrared": "5B1u + 2B2u + 5B3u", "neither Raman nor infrared": "3Au"}, "mean_electronic_permittivity": 16.1}, "structure": {"cell": {"a": 7.842, "b": 4.605, "c": 8.567}, "sites": [["Sr", "4c", 0.0151, 0.25, 0.1834], ["Mg", "4c", 0.1413, 0.25, 0.5629], ["Ge", "4c", 0.2803, 0.25, 0.8914]], "relaxed_in": "r²SCAN", "starting_structure": "a calculated one from the Materials Project"}, "ground_state": {"method": "r²SCAN", "program": "dft", "energy_above_hull_meV_per_atom": 11, "magnetic_order": "none"}, "notes_on_the_results": {"notes": ["In r²SCAN the least direct gap is only 0.32 eV, under our limit of 0.7 eV, below which a response of third order depends strongly on the gap, and may not be converged. So the lines' areas are unsettled, and nothing that rests on them counts as a value.", "By the unsettled areas, the line of largest area, at 121 cm⁻¹ and of symmetry B1g, has an efficiency of 13553 × 10⁻⁹ per cm and steradian, and 29% of the area of all the lines. Together, they have 47452 × 10⁻⁹ per cm and steradian.", "In the vibration at 121 cm⁻¹, with the largest move of an atom taken as 0.1 Å, the first-order changes of length include −0.04 to +0.04 Å for Mg–Ge (2.80 to 3.02 Å long, and changing most at 2.80) and −0.08 to +0.08 Å for Sr–Ge (3.25 to 3.33 Å long, and changing most at 3.32).", "With a least direct gap of only 0.32 eV in r²SCAN, the Raman strengths are rough, and in our test a gap of 1.2 eV gave ZnO the wrong strongest line. They grow fast as a gap narrows, so any error in the gap shows in them, and a laser of 2.33 eV that is near the real gap, or above it, gives other strengths, by resonance.", "A separate calculation of its harmonic spectrum, by frozen waves, found no imaginary mode at its own wavevectors.", "The remaining notes are on the crystal's structure and ground state.", "The crystal lies 11 meV per atom above another structure of this formula, one built by analogy with a form of BaMgGe, in space group P4/nmm.", "In r²SCAN, a gap as narrow as this crystal's is often half the real one, or less."]}, "run_times": {"this_property": ["r²SCAN DFPT Γ-point phonons, permittivity and Born charges with their ground state (12 atoms, 128 k-points, 686-point k-mesh for the density and further k-points of its own for the field's response): 2.7 min on 16 vCPUs (AMD EPYC).", "r²SCAN DFPT Raman tensors and χ⁽²⁾ with their ground state (12 atoms, 45 k-points, 840-point k-mesh for the density and further k-points of its own for the field's response): 43 min on 16 vCPUs (AMD EPYC).", "Together these used 12 vCPU-hours."]}}